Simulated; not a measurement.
{"formula": "KLaTe2", "space_group": "R-3m", "property": "point defect", "of": {"defect": "Ba on K's site"}, "method": {"name": "r²SCAN+rVV10 supercell at one k-point, searched from several starting structures in PBEsol, corrected for its size, and set against HSE06's band edges", "program": "VASP 6.6.1, with our DFT code for the band edges and the permittivity, and pydefect 0.10.1 for the correction"}, "notes": ["Charges from +1 to −1 were calculated, in a supercell of 48 atoms whose images lie 12.7 Å apart. There, at one mean-value k-point, away from Γ, VASP relaxed nine defect structures with PBEsol, and then, with r²SCAN+rVV10, the best at each charge that the defect held. A relaxation stops, often at its first step in the second functional, once it is predicted to gain under 4 meV more in the first or 8 meV in the second, and that gain is counted. One that runs out of steps may have up to 50 meV left. The size correction (after Kumagai and Oba) uses a static permittivity of 7.5 to 13.7 by axis.", "Only the nearest neighbours are listed, so longer bonds may be left out.", "The remaining notes are on the crystal's structure and ground state.", "The gap in r²SCAN+rVV10 is typically 20 to 30% too narrow, by our tests.", "With spin–orbit coupling a gap in r²SCAN+rVV10 is usually too narrow, so it needn't be nearer the real one than the gap without."], "structure": {"cell": {"a": 4.686, "c": 24.219}, "sites": [["K", "3a", 0, 0, 0], ["La", "3b", 0, 0, 0.5], ["Te", "6c", 0, 0, 0.2402]], "relaxed_in": "r²SCAN+rVV10", "starting_structure": "a measured one from the Crystallography Open Database"}, "values": {"host_band_gap_eV": 2.2, "stable_charges": [1, 0], "transition_levels": [{"charges": "+1/0", "above_valence_band_eV": 2.14, "below_conduction_band_eV": 0.06, "kind": "shallow donor"}], "formation_energy_with_fermi_level_at_valence_band_top_eV": {"+1": -1.77, "0": 0.38}, "formation_energy_with_fermi_level_in_mid_gap_eV": -0.67, "growth_for_these_energies": {"favours_the_defect": "most", "chemical_potentials_from_elements_at_0_K_eV": {"Ba": -1.25, "K": -0.32}, "in_equilibrium_with": ["solid BaTe from the Materials Project", "solid LaTe from the Materials Project"]}}, "ground_state": {"method": "r²SCAN+rVV10", "program": "our DFT code", "energy_above_hull_meV_per_atom": 0, "magnetic_order": "none"}, "notes_on_the_results": {"notes": ["Aligned by the mean electrostatic potential, HSE06's valence-band top lies 0.18 eV below r²SCAN+rVV10's, and its conduction-band bottom 0.11 eV above r²SCAN+rVV10's, whose gap is 1.91 eV with the supercell's settings. These values leave out spin–orbit coupling, which narrows the ground state's gap by 0.25 eV. Unless it is said below, a deep level stays put while those edges move, so its depth changes by that edge's shift.", "The level (+1/0) is shallow: no deeper state of its electron was found by a search that began in PBEsol, and a hydrogen-like model with a calculated band mass of 0.55 free-electron masses binds it by roughly 0.06 eV.", "At a charge of +1, it has 6 Te at 3.50 Å, where K had 6 Te at 3.52 Å.", "Much of the conduction-band bottom lies on La, whose 4f levels r²SCAN+rVV10 misplaces, so the defect's levels are less sure than usual. At a charge of −1 the extra electrons spread widely from each of the search's usual starting structures that settled in PBEsol, whose conduction band lies too low. So three distorted starting structures were relaxed again at a k-point where that band lies 0.28 eV higher. None gave a settled structure with those electrons localised in the gap. A DX centre isn't ruled out.", "With the Fermi level less than 1.77 eV above the valence-band top its energy is below zero, so it would form until it had pushed the Fermi level back."], "on_the_method": {"known_error": "Twenty donors' levels were 0.15 eV from measured ones on average, but the seven deeper than 0.1 eV were 0.4 off and the worst 1.4; formation energies were 0.5 eV off for Schottky and Frenkel pairs, nearly all in halides, and a like calculation of neutral oxygen vacancies was 0.8 eV off."}}, "run_times": {"this_property": ["Our DFT code, r²SCAN single point, 2 runs (4 atoms): 5 s (64 k-points) and 7 s (256 k-points) on 4 vCPUs (AMD EPYC).", "Our DFT code, r²SCAN single point with band energies, 2 runs (4 atoms, 64 k-points): 5 s (bands at 13 k-points) and 7 s (bands at 48 k-points) on 4 vCPUs (AMD EPYC).", "Our DFT code, HSE06 single point with band energies (4 atoms, 64 k-points, bands at 1 k-point): 24 s on 16 vCPUs (AMD EPYC).", "Our DFT code, r²SCAN single point with band energies (4 atoms, 108 k-points, bands at 4 k-points): 6 s on 4 vCPUs (AMD EPYC).", "Our DFT code, r²SCAN DFPT Γ-point phonons, permittivity and Born charges with their ground state (4 atoms, 108 k-points, further k-points of its own for the field's response): 29 s on 4 vCPUs (AMD EPYC).", "pydefect, finite-size charge corrections, 8 runs: 2 to 3 s each on 4 vCPUs (AMD EPYC), summing to 17 s.", "Its runs, timed or not, include those on the perfect crystal, and any on an element, but not those behind its hull of competing phases."]}}